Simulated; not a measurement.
{"formula": "MoFe11C4", "space_group": "P1", "property": "band gap", "method": {"name": "HSE06, without phonons or spin–orbit coupling", "program": "dft", "known_error": "In our tests HSE06 closed several narrow gaps, of up to 0.3 eV, and an optical one of 0.75 eV. A zero can also be false where the real crystal has a lower symmetry."}, "notes": ["The remaining notes are on the crystal's structure and ground state.", "r²SCAN puts the magnetic metals Cr, Fe and Co too low in energy beside many of their compounds, so one that has been made can seem unstable, most of all where that element is among its competing phases.", "r²SCAN can give a metal moments that are too large, or that the real one lacks, and can choose the wrong order."], "values": {"band_gap_eV": 0.0}, "structure": {"cell": {"a": 4.641, "b": 5.209, "c": 6.648, "alpha": 90.18, "beta": 89.3, "gamma": 90.42}, "sites": [["Mo", "1a", 0, 0, 0], ["Fe", "1a", 0.0101, 0.7058, 0.6812], ["Fe", "1a", 0.0015, -0.0069, 0.3865], ["Fe", "1a", 0.1624, 0.4971, -0.0006], ["Fe", "1a", 0.1684, 0.2195, 0.6824], ["Fe", "1a", 0.1878, 0.4911, 0.3719], ["Fe", "1a", 0.5017, 0.8363, 0.8605], ["Fe", "1a", 0.5067, 0.1341, 0.1865], ["Fe", "1a", 0.5027, 0.8501, 0.4907], ["Fe", "1a", 0.6522, 0.3522, 0.8613], ["Fe", "1a", 0.663, 0.6278, 0.1781], ["Fe", "1a", 0.6867, 0.3513, 0.4934], ["C", "1a", 0.2823, 0.8018, 0.1869], ["C", "1a", 0.396, 0.5454, 0.6683], ["C", "1a", 0.7818, 0.0402, 0.6825], ["C", "1a", 0.8979, 0.3028, 0.1985]], "relaxed_in": "r²SCAN", "starting_structure": "a calculated one from the Alexandria database"}, "ground_state": {"method": "r²SCAN", "program": "dft", "energy_above_hull_meV_per_atom": 199, "band_gap_eV": 0.0, "magnetic_order": "ferromagnetic"}, "notes_on_the_results": {"notes": ["Neither spin has a gap at the Fermi level in HSE06."]}, "run_times": {"this_property": ["HSE06 single point with band energies (16 atoms, 90 k-points, bands at 14 k-points, spin-polarised): 3.6 min on 16 vCPUs (Intel Xeon).", "HSE06 single point (16 atoms, 90 k-points, spin-polarised): 87 s on 16 vCPUs (AMD EPYC).", "Together these used 81 vCPU-minutes."]}}